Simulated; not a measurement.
{"formula": "CaCuIrO5", "space_group": "P1", "property": "a calculation that gave no result", "of": {"calculation": "the phonons' Boltzmann equation", "settings": {"functional": "r2SCAN", "temperature": 300, "grain": 100}}, "method": {"name": "the phonons' Boltzmann equation, for the crystal as relaxed in r²SCAN", "program": "dft"}, "notes": ["The remaining notes are on the crystal's structure and ground state.", "r²SCAN binds monovalent Cu in oxides too weakly against divalent Cu and the metal, by about 0.1 eV for each Cu atom in our test against measurement. So it makes Cu₂O unstable against CuO and Cu, though the real one is stable.", "Without a U, r²SCAN can turn an insulating oxide or halide with moments into a metal.", "The magnetic orders were compared without spin–orbit coupling, which is strong on Ir, and can change which is lowest.", "r²SCAN can give a metal moments that are too large, or that the real one lacks, and can choose the wrong order."], "caution": "The crystal's structure or ground state is in some doubt; see the notes after the results.", "structure": {"cell": {"a": 5.37, "b": 5.774, "c": 7.181, "alpha": 106.41, "beta": 97.24, "gamma": 111.82}, "sites": [["Ca", "1a", 0, 0, 0], ["Ca", "1a", 0.2986, 0.6308, 0.5906], ["Cu", "1a", 0.3047, 0.6071, 0.0549], ["Cu", "1a", 0.9698, 0.003, 0.5239], ["Ir", "1a", 0.6468, 0.3135, 0.2953], ["Ir", "1a", 0.647, 0.3192, 0.7977], ["O", "1a", 0.0298, 0.5612, 0.8288], ["O", "1a", 0.2718, 0.0811, 0.7643], ["O", "1a", 0.3598, 0.9724, 0.1913], ["O", "1a", 0.3847, 0.4572, 0.2328], ["O", "1a", 0.5317, 0.3552, 0.5455], ["O", "1a", 0.5811, 0.6252, 0.9144], ["O", "1a", 0.7168, 0.01, 0.6814], ["O", "1a", 0.7693, 0.2777, 0.0479], ["O", "1a", 0.9186, 0.183, 0.3624], ["O", "1a", 0.9366, 0.6591, 0.4049]], "relaxed_in": "r²SCAN", "starting_structure": "a calculated one from the Alexandria database"}, "ground_state": {"method": "r²SCAN", "program": "dft", "energy_above_hull_meV_per_atom": 66, "magnetic_order": "ferrimagnetic", "kind_of_order_is_decided_in_this_method": false}, "notes_on_the_results": {"notes": ["The conductivity isn't settled, since in 15 of the 71 pairs of displaced supercells the electrons settled with other magnetic moments than the crystal's at rest. The supercells have other k-points and another smearing than the ground state, which can change a metal's moments too.", "The remaining notes are on the crystal's structure and ground state.", "The crystal's relaxation began in space group C2/c with 16 atoms in the primitive cell, and didn't keep that symmetry.", "The magnetic order is undecided, since the lowest states are too close to rank with confidence.", "Against the structure on which the magnetic orders were first compared, the lowest one's relaxation strains the crystal by up to 6.2% and shifts atoms by up to 0.39 Å."]}, "run_times": {"this_calculation": ["Drawing of randomly displaced supercells: 8 s on 4 vCPUs (AMD EPYC).", "r²SCAN single point, 146 runs (spin-polarised): from 70 s (96 atoms, 18 k-points) to 39 min (160 atoms, 12 k-points) on 16 vCPUs, summing to 18 h.", "Together these used 288 vCPU-hours."]}}